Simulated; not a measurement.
{"material": "Nb on InGaP₂(110)", "family": "semiconductors under one contact", "design": {"semiconductor": "InGaP2", "face": "(110)", "contact": "Nb"}, "name": "Nb on InGaP₂(110)", "semiconductor": "InGaP2", "semiconductor_face": "(110)", "contact": "Nb", "contact_structure": "bcc", "contact_space_group": "Im-3m", "spin": "none, so any magnetic order is left out", "terminating_element": null, "segregated_element": null, "method": "Periodic cells of alternating semiconductor and contact, each with two interfaces and its own orientation of the contact, which takes the strain. The learned potential PET-MAD chose each cell's endings and arrangement. Our DFT code then relaxed all but the semiconductor's middle in r²SCAN (PAW, 480 eV). A barrier joins r²SCAN's Fermi level to the bulk's HSE06 band edges through the electrostatic potential in that middle, with spin–orbit coupling in the valence edge. It and the interface energy are means of the cell's two interfaces. The interface energy is against the bulk semiconductor and the strained contact, whose strain energy is the learned potential's, at the chemical potentials given, which are in the middle of any range that is left free, and against the pure element for any added atoms. That with no reservoir has each cell at the potentials that favour it least, of those that the two crystals allow with the difference between the two mixed elements held as given. A relaxation has settled once its forces are under 0.12 eV/Å and the next step promises under 0.03 eV, or once they are under 0.35 eV/Å and two steps have gained under 0.03 eV.", "check_against_measurements": {"summary": "The calculated electron barriers were compared with 84 published values, for cleanly laid metals and a few silicides on 16 semiconductors, and their difference between two semiconductors under one contact was 0.42 eV off (root mean square), or 0.38 eV without two partly finished cases. Diamond, SiC, GaN and ZnO were then set aside, as their barriers had been 0.6 to 1.2 eV off in separate checks of changing the contact, and on the other eleven it was 0.30 eV off, against 0.58 eV for predicting none, with barriers that were 0.16 eV too low on average, and nearly 0.4 eV on ZnS, ZnTe and CdTe. The difference between two contacts on one III–V crystal was worse than predicting none, and so was that between two nitrides or other such compounds on Si or Ge. On Ge, counting a later comparison, six of the seven contacts that were calculated under 0.35 eV measure 0.49 to 0.60. The ordered alloys, InAs, GaSb, AlSb, AlP, BP, BAs, BeTe, CdSe, the polar faces of CdS, compound contacts on any of these but Si and Ge, hole barriers, interface energies and the effect of changing the face are unchecked.", "properties": {"electron barrier": {"bar": "missed, with an error in a change of 0.42 eV, against a bar of 0.40 and 1.50 for predicting no change, once two partly finished cases are counted", "least_change_taken_as_resolved": "0.45 eV"}}, "failed": {"a barrier's change between two contacts on one III–V crystal": "an error in a change of 0.22 eV, against a bar of 0.40 and 0.17 for predicting no change", "a barrier's change between two nitrides or other such compounds on Si or Ge": "an error in a change of 0.36 eV, against a bar of 0.40 and 0.26 for predicting no change"}}, "notes": ["every interface is clean and at 0 K; the search lets the outer 3 to 4 Å of each crystal mix, which for a reactive metal can take up most or all of the contact, as that may be only 11 Å thick", "the search is short and can miss the lowest arrangement, and the barriers have no image lowering or band bending", "the k-mesh is shifted to leave out the zone's centre, so states at a band's very edge aren't sampled; a negative barrier means that the Fermi level lies in the band, and its size is rough", "VASP supplied the band edges' small steps from the k-mesh to the true extrema, and the spin–orbit shift", "the two mixed elements' chemical potentials differ as the energies of formation of InP and GaP do, or as nearly as the contact allows", "InGaP₂ is an ordered crystal, which stands for the alloy with equal parts"], "caution": "Some of these results are doubtful; see the notes after them.", "electron_barrier_eV": 0.86, "hole_barrier_eV": 0.88, "hse06_band_gap_eV": 1.73, "interface_energy_J_per_m2": -0.85, "interface_energy_with_no_reservoir_J_per_m2": -0.61, "values_are": "means over the cells", "cells_without_a_result": 0, "barrier_standard_error_eV": 0.14, "barrier_standard_error_is": "from the 0.14 eV by which such a contact's cells usually scatter", "chemical_potentials_against_the_elements_eV": {"In": -0.35, "Ga": -0.64, "P": -0.35, "Nb": 0.0}, "cells": [{"contact_face": "(100)", "contact_strains_percent": [5.7, -0.8], "area_angstrom2": 68.6, "formula": "Ga17In19Nb50P42", "electron_barrier_eV": 0.86, "hole_barrier_eV": 0.88, "interface_energy_J_per_m2": -0.85, "rough_electron_barriers_at_the_semiconductors_upper_and_lower_faces_from_the_field_in_its_middle_eV": [0.94, 0.77], "depth_of_the_deepest_atom_whose_bonding_differs_from_the_bulks_angstrom": 3.8, "k_mesh": [4, 4, 1], "largest_force_eV_per_angstrom": 0.075, "relaxation_settled": true, "thickest_mixed_layer_angstrom": 1.9, "contact_atoms": 50, "contact_atoms_over_3.6_angstrom_from_the_semiconductors": 24, "structure_from_the_learned_potential": {"lattice_angstrom": [[4.002, 5.714, 0.0], [-8.004, 5.714, 0.0], [1.072, -0.71, 38.848]], "species": ["Nb", "Nb", "Nb", "Nb", "Nb", "Nb", "Nb", "Nb", "Nb", "Nb", "Nb", "Nb", "Nb", "Nb", "Nb", "Nb", "Nb", "Nb", "P", "P", "P", "P", "P", "P", "Nb", "In", "In", "In", "P", "P", "P", "Ga", "Ga", "Ga", "In", "In", "In", "P", "P", "P", "Ga", "P", "Ga", "P", "Ga", "P", "P", "In", "P", "In", "P", "In", "Ga", "P", "Ga", "P", "Ga", "P", "P", "In", "P", "In", "P", "In", "Ga", "P", "Ga", "P", "Ga", "P", "P", "In", "P", "In", "P", "In", "Ga", "P", "Ga", "P", "Ga", "P", "In", "P", "P", "P", "In", "In", "P", "Ga", "Ga", "Nb", "In", "P", "P", "P", "P", "P", "Nb", "Nb", "Nb", "Nb", "Nb", "Nb", "Nb", "Nb", "Nb", "Nb", "Nb", "Nb", "Nb", "Nb", "Nb", "Nb", "Nb", "Nb", "Nb", "Nb", "Nb", "Nb", "Nb", "Nb", "Nb", "Nb", "Nb", "Nb", "Nb", "Nb"], "cartesian_positions_angstrom": [[1.993, 6.967, -17.964], [-0.007, 4.112, -17.941], [-0.689, 8.881, -17.936], [-3.337, 10.77, -17.927], [-2.693, 6.023, -17.929], [-5.334, 7.918, -17.92], [-2.344, 3.639, -16.411], [-0.328, 6.51, -16.408], [0.337, 1.743, -16.385], [2.347, 4.596, -16.381], [-3.012, 8.396, -16.329], [-4.995, 5.565, -16.323], [2.009, 6.983, -14.656], [-3.322, 10.795, -14.623], [-0.0, 4.117, -14.638], [-2.65, 6.002, -14.592], [-0.64, 8.867, -14.596], [-5.329, 7.928, -14.581], [-0.315, 6.492, -13.781], [-2.303, 3.64, -13.775], [0.326, 1.72, -13.76], [2.316, 4.64, -13.752], [-2.942, 8.362, -13.663], [-5.006, 5.531, -13.631], [-3.996, 6.879, -11.836], [0.452, 3.546, -11.646], [-4.085, 9.702, -11.69], [-3.996, 3.001, -11.621], [-6.082, 7.362, -10.41], [-1.904, 7.059, -10.334], [1.901, 7.154, -10.225], [4.001, 5.94, -9.972], [0.034, 5.646, -9.932], [-3.92, 5.307, -9.852], [-2.077, 8.464, -8.123], [-5.961, 8.562, -8.084], [-1.973, 2.771, -8.052], [-3.98, 10.194, -8.029], [-0.003, 4.377, -7.943], [-4.021, 4.267, -7.843], [-4.002, 5.714, -6.003], [-2.001, 7.021, -6.003], [4.002, 5.714, -6.003], [-6.003, 7.021, -6.003], [0.0, 5.714, -6.003], [2.001, 7.021, -6.003], [-4.002, 4.406, -4.002], [-2.001, 8.57, -4.002], [-4.002, 10.119, -4.002], [2.001, 2.857, -4.002], [0.0, 4.406, -4.002], [-2.001, 2.857, -4.002], [-4.002, 5.714, -2.001], [-2.001, 7.021, -2.001], [4.002, 5.714, -2.001], [-6.003, 7.021, -2.001], [0.0, 5.714, -2.001], [2.001, 7.021, -2.001], [-4.002, 4.406, 0.0], [-2.001, 8.57, 0.0], [-4.002, 10.119, 0.0], [2.001, 2.857, 0.0], [0.0, 4.406, 0.0], [-2.001, 2.857, 0.0], [-4.002, 5.714, 2.001], [-2.001, 7.021, 2.001], [4.002, 5.714, 2.001], [-6.003, 7.021, 2.001], [0.0, 5.714, 2.001], [2.001, 7.021, 2.001], [-4.002, 4.406, 4.002], [-2.001, 8.57, 4.002], [-4.002, 10.119, 4.002], [2.001, 2.857, 4.002], [0.0, 4.406, 4.002], [-2.001, 2.857, 4.002], [-4.002, 5.714, 6.003], [-2.001, 7.021, 6.003], [4.002, 5.714, 6.003], [-6.003, 7.021, 6.003], [0.0, 5.714, 6.003], [2.001, 7.021, 6.003], [-1.951, 8.816, 7.739], [-3.894, 4.46, 7.887], [0.035, 4.19, 7.936], [-4.03, 10.256, 8.115], [-2.055, 2.693, 8.199], [-5.94, 8.286, 8.232], [-1.828, 7.245, 9.82], [-3.832, 5.749, 9.877], [0.025, 5.337, 9.963], [-3.753, 8.728, 10.054], [0.648, 8.035, 10.782], [-2.372, 10.041, 11.694], [1.018, 3.313, 11.834], [-4.463, 7.182, 11.855], [-1.709, 5.174, 11.824], [2.957, 6.242, 11.895], [-2.034, 7.627, 12.49], [-4.031, 4.789, 12.56], [0.65, 5.65, 12.642], [-6.741, 6.67, 12.739], [-4.687, 9.58, 12.743], [-1.28, 2.882, 12.784], [0.316, 8.105, 14.286], [-2.332, 9.999, 14.381], [-4.321, 7.152, 14.434], [-1.687, 5.275, 14.421], [0.967, 3.352, 14.484], [2.978, 6.227, 14.51], [-1.971, 7.652, 15.941], [-4.004, 4.758, 15.943], [0.646, 5.763, 15.999], [-4.656, 9.534, 16.011], [-1.366, 2.891, 16.014], [-6.656, 6.682, 16.035], [-4.305, 7.169, 17.64], [-1.656, 5.28, 17.628], [1.022, 3.37, 17.675], [-2.299, 10.025, 17.632], [0.342, 8.135, 17.617], [3.021, 6.222, 17.665], [-6.615, 6.716, 19.265], [-3.961, 4.811, 19.257], [-1.298, 2.917, 19.249], [-4.617, 9.568, 19.265], [-1.954, 7.672, 19.257], [0.702, 5.771, 19.25]]}, "structure_relaxed_in_r2scan": {"lattice_angstrom": [[4.002, 5.714, 0.0], [-8.004, 5.714, 0.0], [0.979, -0.771, 38.759]], "species": ["Nb", "Nb", "Nb", "Nb", "Nb", "Nb", "Nb", "Nb", "Nb", "Nb", "Nb", "Nb", "Nb", "Nb", "Nb", "Nb", "Nb", "Nb", "P", "P", "P", "P", "P", "P", "Nb", "In", "In", "In", "P", "P", "P", "Ga", "Ga", "Ga", "In", "In", "In", "P", "P", "P", "Ga", "P", "Ga", "P", "Ga", "P", "P", "In", "P", "In", "P", "In", "Ga", "P", "Ga", "P", "Ga", "P", "P", "In", "P", "In", "P", "In", "Ga", "P", "Ga", "P", "Ga", "P", "P", "In", "P", "In", "P", "In", "Ga", "P", "Ga", "P", "Ga", "P", "In", "P", "P", "P", "In", "In", "P", "Ga", "Ga", "Nb", "In", "P", "P", "P", "P", "P", "Nb", "Nb", "Nb", "Nb", "Nb", "Nb", "Nb", "Nb", "Nb", "Nb", "Nb", "Nb", "Nb", "Nb", "Nb", "Nb", "Nb", "Nb", "Nb", "Nb", "Nb", "Nb", "Nb", "Nb", "Nb", "Nb", "Nb", "Nb", "Nb", "Nb"], "cartesian_positions_angstrom": [[2.037, 6.998, -17.941], [0.029, 4.145, -17.931], [-0.66, 8.917, -17.942], [-3.299, 10.817, -17.91], [-2.655, 6.061, -17.925], [-5.286, 7.959, -17.898], [-2.322, 3.68, -16.407], [-0.292, 6.544, -16.406], [0.362, 1.782, -16.371], [2.378, 4.644, -16.375], [-2.976, 8.449, -16.325], [-4.974, 5.608, -16.322], [2.024, 7.035, -14.648], [-3.303, 10.848, -14.607], [0.012, 4.175, -14.666], [-2.623, 6.063, -14.616], [-0.621, 8.922, -14.624], [-5.297, 7.992, -14.599], [-0.3, 6.547, -13.746], [-2.292, 3.698, -13.742], [0.358, 1.776, -13.72], [2.324, 4.693, -13.745], [-2.924, 8.415, -13.637], [-4.967, 5.596, -13.652], [-3.99, 6.921, -11.833], [0.052, 3.255, -11.472], [-4.312, 9.663, -11.645], [-4.121, 2.972, -11.636], [-6.109, 7.292, -10.333], [-1.91, 7.053, -10.333], [1.99, 7.159, -10.258], [4.022, 5.862, -9.912], [0.032, 5.62, -10.028], [-4.03, 5.253, -9.907], [-2.071, 8.448, -8.118], [-5.991, 8.562, -8.071], [-1.967, 2.77, -8.071], [-3.986, 10.141, -7.987], [-0.007, 4.406, -7.955], [-4.027, 4.257, -7.853], [-4.002, 5.714, -6.003], [-2.001, 7.021, -6.003], [4.002, 5.714, -6.003], [-6.003, 7.021, -6.003], [0.0, 5.714, -6.003], [2.001, 7.021, -6.003], [-4.002, 4.406, -4.002], [-2.001, 8.57, -4.002], [-4.002, 10.119, -4.002], [2.001, 2.857, -4.002], [0.0, 4.406, -4.002], [-2.001, 2.857, -4.002], [-4.002, 5.714, -2.001], [-2.001, 7.021, -2.001], [4.002, 5.714, -2.001], [-6.003, 7.021, -2.001], [0.0, 5.714, -2.001], [2.001, 7.021, -2.001], [-4.002, 4.406, 0.0], [-2.001, 8.57, 0.0], [-4.002, 10.119, 0.0], [2.001, 2.857, 0.0], [0.0, 4.406, 0.0], [-2.001, 2.857, 0.0], [-4.002, 5.714, 2.001], [-2.001, 7.021, 2.001], [4.002, 5.714, 2.001], [-6.003, 7.021, 2.001], [0.0, 5.714, 2.001], [2.001, 7.021, 2.001], [-4.002, 4.406, 4.002], [-2.001, 8.57, 4.002], [-4.002, 10.119, 4.002], [2.001, 2.857, 4.002], [0.0, 4.406, 4.002], [-2.001, 2.857, 4.002], [-4.002, 5.714, 6.003], [-2.001, 7.021, 6.003], [4.002, 5.714, 6.003], [-6.003, 7.021, 6.003], [0.0, 5.714, 6.003], [2.001, 7.021, 6.003], [-1.928, 8.795, 7.77], [-3.868, 4.448, 7.881], [0.047, 4.219, 7.947], [-4.006, 10.259, 8.116], [-2.024, 2.68, 8.248], [-5.955, 8.296, 8.219], [-1.84, 7.273, 9.881], [-3.885, 5.74, 9.858], [0.093, 5.398, 9.966], [-3.799, 8.723, 10.068], [0.615, 8.056, 10.848], [-2.346, 10.028, 11.686], [1.048, 3.336, 11.81], [-4.425, 7.189, 11.907], [-1.703, 5.2, 11.781], [2.971, 6.241, 11.892], [-2.028, 7.647, 12.508], [-4.034, 4.808, 12.536], [0.67, 5.653, 12.679], [-6.721, 6.669, 12.737], [-4.658, 9.597, 12.76], [-1.244, 2.876, 12.753], [0.35, 8.106, 14.21], [-2.304, 10.009, 14.375], [-4.304, 7.157, 14.467], [-1.671, 5.269, 14.387], [1.002, 3.342, 14.483], [3.022, 6.239, 14.506], [-1.953, 7.638, 15.907], [-3.979, 4.749, 15.904], [0.661, 5.76, 15.972], [-4.622, 9.552, 16.029], [-1.342, 2.884, 15.974], [-6.64, 6.674, 16.055], [-4.293, 7.16, 17.616], [-1.669, 5.249, 17.552], [1.022, 3.356, 17.672], [-2.282, 10.007, 17.596], [0.338, 8.122, 17.527], [3.011, 6.214, 17.637], [-6.643, 6.704, 19.223], [-3.981, 4.801, 19.198], [-1.341, 2.897, 19.16], [-4.645, 9.55, 19.217], [-1.992, 7.643, 19.196], [0.655, 5.737, 19.177]]}}], "notes_on_the_results": {"notes": ["in cell 1 the two interfaces together are rich in the semiconductor's anions, as the search could choose among a face's endings and add atoms; a real contact with fewer to draw on could have another barrier", "in its cell the two crystals have mixed, so the interface isn't abrupt: the barrier there is that of the mixed layer found, and not of the contact's own crystal and face, and the interface energy includes the heat of that reaction, as far as this thin cell and short search let it go", "the search could add or remove atoms at the chemical potentials given, as if from a reservoir, and the interface energy includes what that gained; had the two crystals been their only source, with pure elements left over or the alloy's proportions shifted, the same cells would give −0.61 J/m², or less if those elements reacted in turn"]}, "run_times": ["structure search with the learned potential PET-MAD, 2 runs (89 to 128 atoms): 388 to 483 s each on 16 vCPUs (AMD EPYC, Intel Xeon).", "r²SCAN relaxation in our DFT code (128 atoms): 131 s on 16 vCPUs (Intel Xeon).", "r²SCAN single point in our DFT code (128 atoms): 1,840 s on 16 vCPUs (Intel Xeon)."]}